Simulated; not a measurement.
{"formula": "CaAsO2I", "space_group": "P2_1/m", "property": "refractive index and optical absorption", "method": {"name": "r²SCAN with spin–orbit coupling, by independent particles, with the shift that would give HSE06's gap without the coupling, and without excitons, local fields or phonons", "program": "dft", "known_error": "In our tests it missed 15 measured gaps of compounds of Tl, Pb or Bi by 0.4 eV on average, mostly too low, and eight refractive indices were 4% too high."}, "notes": ["Each transition is smeared by 0.1 eV, which limits how well an onset is placed.", "Local fields, which are strong in a molecule or a molecular ion, would lower the index most along its bonds, and can halve the birefringence.", "The onsets share the error of HSE06's gap. In our tests on 150 semiconductors to which it gave 1 to 4 eV, HSE06 missed the measured gap by 0.3 eV on average, and was up to about 1 eV too narrow in ionic ones.", "The remaining notes are on the crystal's structure and ground state.", "The gap in r²SCAN is typically 20 to 30% too narrow, by our tests.", "With spin–orbit coupling a gap in r²SCAN is usually too narrow, so it needn't be nearer the real one than the gap without."], "structure": {"cell": {"a": 7.123, "b": 4.112, "c": 7.24, "beta": 104.13}, "sites": [["Ca", "2e", 0.0766, 0.25, 0.3268], ["As", "2e", 0.5927, 0.25, 0.38], ["O", "2e", 0.4251, 0.25, 0.5401], ["O", "2e", 0.8341, 0.25, 0.5214], ["I", "2e", 0.2225, 0.25, 0.938]], "relaxed_in": "r²SCAN", "starting_structure": "a calculated one from the Alexandria database"}, "values": {"refractive_index_at_long_wavelengths": 2.07, "electronic_permittivity": 4.3, "refractive_index_at_589_nm": 2.14, "refractive_index_at_589_nm_by_polarisation": {"at 51° from a": 2.08, "at 37° from c": 2.15, "along b": 2.2}, "birefringence_at_long_wavelengths": 0.103, "birefringence_at_589_nm": 0.122, "abbe_number": 22, "onset_of_direct_absorption_at_1_per_μm_eV": 4.24, "onset_above_band_gap_eV": 0.66, "onset_of_direct_absorption_at_10_per_μm_eV": 4.48, "direct_absorption_at_589_nm_per_μm": 0, "efficiency_of_an_ideal_solar_cell_0.5_μm_thick_by_direct_absorption_percent": 0.0}, "ground_state": {"method": "r²SCAN", "program": "dft", "energy_above_hull_meV_per_atom": 37, "magnetic_order": "none"}, "notes_on_the_results": {"notes": ["Every transition is moved up by 0.70 eV, which without the coupling would make the least direct gap 4.35 eV, as in HSE06. The coupling narrows r²SCAN's least direct gap by 0.11 eV, to 3.54 eV, which the shift makes 4.24 eV. It narrows r²SCAN's band gap by 0.30 eV, and the same change turns the 3.89 eV in HSE06 into 3.58 eV.", "Some polarisation reaches 1 per μm at 4.24 eV, and at 4.39 eV all of them do, a spread of 0.15 eV. The first polarisation lies at 33° from a and the last at 51° from c, 86° apart.", "Up to 11 eV, the mean ε₂, smoothed by 0.1 eV, has a peak of 7.2 at 6.5 eV.", "Without the coupling, by the same functional and shift, absorption would reach 1 per μm at 4.35 eV, which is 0.46 eV above its band gap of 3.89 eV; the spread between polarisations would be 0.15 eV; the index at 589 nm would be 2.14; the Abbe number would be 22.8; a film's efficiency would be 0.0%."]}, "run_times": {"this_property": ["r²SCAN single point (10 atoms, 50 k-points): 11 s on 4 vCPUs (Intel Xeon).", "HSE06 single point with band energies (10 atoms, 45 k-points, bands at 7 k-points): 16 s on 16 vCPUs (Intel Xeon).", "r²SCAN+SOC single point with band energies (10 atoms, 50 k-points, with a search for the band edges over many further k-points): 11 s on 16 vCPUs (Intel Xeon).", "r²SCAN+SOC single point with independent-particle optics (10 atoms, 80 k-points, 2,160-point k-mesh for the optics, 208 bands): 13 min on 16 vCPUs (Intel Xeon).", "r²SCAN single point with independent-particle optics (10 atoms, 80 k-points, 2,160-point k-mesh for the optics, 104 bands): 56 s on 16 vCPUs (Intel Xeon).", "r²SCAN single point with independent-particle optics (10 atoms, 80 k-points, 104 bands, k·p interpolation between the k-points): 67 s on 4 vCPUs (Intel Xeon).", "Together these used 3.9 vCPU-hours."]}}